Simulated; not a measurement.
{"material": "amorphous Ge₂₀S₆₈Te₁₂", "family": "infrared chalcogenide glasses", "design": {"base": "S", "second": "Te", "second_percent": 12, "third": "Ge", "third_percent": 20, "fourth": null, "fourth_percent": 0}, "nominal_atomic_percent": {"Ge": 20.0, "S": 68.0, "Te": 12.0}, "method": "One cell of this glass, which learned potentials quenched from the melt and DFT then relaxed. One cell's values scatter about the glass's. The melts were cooled under a load, which was chosen to bring six trial glasses near their measured densities. So fast a quench leaves more disorder than a real glass has, and the composition may really crystallise or unmix. VASP then calculated the cells in r²SCAN+rVV10 at one k-point, without spin. A cell counts as relaxed if no force is over 0.15 eV/Å. A learned potential proposes how the ions follow a strain or a field, and directions in which it slides are pinned. That can leave one cell's modulus a fifth too high. The moduli are Voigt's averages, an upper bound. Neighbours are counted within 0.4 Å of the sum of their covalent radii but not across four-membered rings, and their means are over the atoms. The mean bond length averages each kind of bond's median. The formation energy is from the elements' crystals and molecules, whose runs had their own cutoff and k-meshes, with no correction. The electrons' responses are plain r²SCAN's. The spectrum is of independent electrons on a finer mesh, with the empty bands raised by HSE06's shift. Tauc's line is fitted where α is 100,000 to 400,000 per cm. The index is at 1550 nm, from that spectrum alone. The index leaves out the defects' absorption, below the Tauc gap or under 0.25 eV in r²SCAN. A nearly gapless cell's index can be a fifth from the others'.", "check_against_measurements": {"summary": "Against measurements on chalcogenide films and glasses, this method's mean error, and its root-mean-square error in a change, were: density 3% low and 4% (32 cases, and 1 with no value); Young's modulus 14% low and 20% (32 cases); index 7% high and 11% (18 cases); dielectric constant κ 4% high and 24% (8 cases, and 2 with no value); Tauc gap 22% low and 29% (27 cases). Over amorphous materials of all sorts, they were 1% high and 2% for 50 bond lengths, and 1% high and 13% for 53 coordination numbers. Between like materials the Tauc gap did no better than predicting no change. There were too few cases to judge dielectric constant κ. No formation energy or thermal conductivity was compared.", "properties": {"density": {"bar": "met", "least_change_taken_as_resolved": "10%"}, "Young's modulus": {"bar": "missed, with an error in a change of 20%, against a bar of 13% and 44% for predicting no change", "least_change_taken_as_resolved": "22%"}, "refractive index": {"bar": "missed, with an error in a change of 11%, against a bar of 3.5% and 22% for predicting no change", "least_change_taken_as_resolved": "13%"}, "mean bond length": {"bar": "missed, with an error in a change of 2.7% among films, against a bar of 2% and 22% for predicting no change", "least_change_taken_as_resolved": "4%"}, "mean coordination number": {"bar": "missed, with an error in a change of 13% (15% among films), against a bar of 10% and 69% for predicting no change", "least_change_taken_as_resolved": "17%"}}, "failed": {"Tauc gap, between like materials": "an error in a change of 29%, against a bar of 9% and 24% for predicting no change"}}, "atoms_in_the_cell": {"Ge": 20, "S": 68, "Te": 12}, "density_g_per_cm3": 2.994, "youngs_modulus_gpa": 15.045, "mean_coordination": 2.42, "mean_bond_length_angstrom": 2.254, "formation_energy_ev_per_atom": -0.131, "static_dielectric_constant": 6.873, "refractive_index": 2.257, "tauc_gap_ev": 2.002, "bulk_modulus_gpa": 10.695, "shear_modulus_gpa": 5.944, "electronic_dielectric_constant": 5.089, "hse06_gap_between_levels_at_gamma_ev": 1.514, "failures": [], "structure_from_the_learned_potential": {"cubic_cell_side_angstrom": 13.994, "positions_angstrom": {"Ge": [[7.732, 12.334, 10.96], [12.511, 8.071, 13.83], [0.003, 10.614, 0.036], [2.445, 10.157, 11.636], [1.857, 3.676, 11.763], [5.979, 0.548, 12.974], [3.982, 9.343, 8.71], [3.104, 11.251, 4.135], [10.391, 7.838, 7.168], [11.094, 2.01, 1.661], [2.747, 4.182, 8.476], [8.682, 10.873, 13.988], [1.556, 10.172, 6.33], [11.944, 0.628, 4.736], [3.514, 4.548, 5.65], [10.062, 10.926, 8.832], [5.312, 11.168, 13.161], [9.329, 7.921, 1.415], [2.546, 6.88, 10.613], [12.945, 12.413, 7.511]], "S": [[11.71, 12.584, 5.669], [4.565, 7.643, 10.056], [13.75, 10.337, 7.568], [6.462, 1.42, 6.949], [8.41, 3.234, 11.868], [4.627, 4.966, 7.541], [4.738, 0.458, 7.095], [9.027, 6.789, 8.615], [3.8, 2.695, 0.28], [2.79, 12.864, 2.603], [6.748, 0.314, 10.905], [2.717, 12.067, 6.201], [13.28, 6.834, 6.117], [3.833, 9.516, 13.29], [8.298, 8.417, 9.626], [1.52, 9.692, 4.13], [0.141, 13.821, 0.898], [8.947, 8.738, 13.376], [1.378, 5.814, 9.056], [1.104, 8.505, 11.061], [4.443, 13.922, 3.236], [7.787, 6.354, 1.934], [0.059, 1.011, 4.58], [11.377, 7.044, 1.5], [12.074, 10.104, 13.031], [11.735, 12.254, 9.392], [12.388, 7.124, 7.943], [11.272, 1.642, 13.45], [0.943, 5.21, 1.49], [6.64, 8.501, 6.775], [8.967, 2.259, 4.844], [2.054, 2.122, 13.36], [12.732, 4.966, 5.593], [5.686, 10.164, 7.548], [4.254, 13.132, 13.199], [7.41, 0.382, 0.735], [10.688, 2.073, 5.976], [10.816, 0.151, 2.821], [10.576, 5.136, 5.526], [1.815, 3.402, 6.584], [1.248, 11.769, 12.569], [4.714, 3.059, 4.435], [6.424, 10.594, 11.33], [10.062, 10.007, 6.808], [0.536, 8.571, 0.727], [6.65, 11.078, 0.929], [12.359, 6.833, 12.01], [11.681, 1.829, 9.975], [2.922, 2.655, 10.046], [5.283, 10.809, 4.09], [3.245, 11.151, 9.815], [13.693, 3.693, 11.212], [10.234, 7.072, 5.062], [13.67, 11.998, 1.768], [9.106, 9.63, 2.879], [10.053, 11.066, 1.761], [8.23, 12.177, 8.81], [2.531, 8.433, 7.294], [0.458, 13.904, 8.183], [2.929, 5.555, 12.373], [9.814, 1.234, 9.369], [9.372, 12.367, 12.487], [9.414, 3.476, 1.313], [9.968, 9.336, 10.397], [5.234, 2.645, 12.825], [5.45, 7.528, 5.44], [2.704, 6.284, 4.527], [12.31, 3.56, 2.7]], "Te": [[7.705, 0.251, 5.162], [12.976, 0.031, 12.802], [6.465, 6.117, 13.884], [8.488, 3.226, 9.447], [7.304, 2.459, 1.873], [3.114, 5.813, 2.199], [0.649, 3.031, 2.874], [13.164, 1.959, 8.054], [12.323, 4.578, 12.959], [8.47, 5.639, 12.117], [5.665, 8.608, 3.26], [3.349, 1.189, 5.025]]}}, "structure_relaxed_by_dft": {"cubic_cell_side_angstrom": 14.202, "positions_angstrom": {"Ge": [[7.867, 12.482, 11.042], [12.766, 8.226, 14.031], [0.055, 10.79, 0.016], [2.447, 10.336, 11.79], [1.902, 3.814, 11.96], [6.137, 0.506, 13.073], [3.979, 9.464, 8.864], [3.439, 11.418, 4.216], [10.492, 7.893, 7.264], [11.174, 2.094, 1.756], [2.625, 4.337, 8.567], [8.815, 10.985, 14.094], [1.719, 10.364, 6.334], [12.064, 0.645, 4.819], [3.274, 4.702, 5.675], [10.235, 11.0, 8.934], [5.42, 11.326, 13.222], [9.566, 8.124, 1.391], [2.519, 7.016, 10.789], [13.077, 12.492, 7.459]], "S": [[11.665, 12.824, 5.771], [4.542, 7.75, 10.197], [13.954, 10.434, 7.316], [6.279, 1.942, 7.218], [8.582, 3.165, 12.061], [4.471, 5.093, 7.541], [4.609, 0.912, 7.394], [9.218, 6.825, 8.807], [3.97, 2.748, 0.213], [3.061, 13.086, 2.74], [6.9, 0.27, 10.981], [2.984, 12.214, 6.298], [13.354, 6.957, 6.191], [3.897, 9.704, 13.392], [8.47, 8.451, 9.814], [1.894, 9.823, 4.145], [0.29, 13.987, 0.998], [9.193, 8.842, 13.52], [1.315, 6.007, 9.212], [1.097, 8.667, 11.23], [4.575, 14.179, 3.578], [8.126, 6.484, 1.972], [14.168, 1.002, 4.622], [11.65, 7.33, 1.572], [12.301, 10.271, 13.268], [12.02, 12.219, 9.431], [12.499, 7.241, 8.052], [11.449, 1.682, 13.774], [0.849, 5.267, 1.467], [6.616, 8.411, 7.087], [9.077, 2.254, 5.058], [2.209, 2.204, 13.499], [12.809, 5.099, 5.656], [5.793, 10.17, 7.764], [4.384, 13.309, 13.288], [7.618, 0.209, 0.557], [10.837, 2.127, 6.1], [10.938, 0.211, 2.904], [10.645, 5.23, 5.597], [1.598, 3.575, 6.697], [1.243, 11.963, 12.706], [4.372, 3.185, 4.376], [6.52, 10.752, 11.373], [10.152, 10.074, 6.911], [0.619, 8.725, 0.656], [6.749, 11.113, 0.784], [12.486, 6.989, 12.214], [12.099, 1.638, 10.199], [2.952, 2.859, 10.171], [5.632, 11.009, 4.165], [3.255, 11.3, 9.945], [13.939, 3.831, 11.386], [10.236, 7.161, 5.152], [13.981, 12.15, 1.79], [9.23, 9.879, 2.793], [10.138, 11.338, 1.667], [8.438, 12.324, 8.905], [2.526, 8.593, 7.426], [0.441, 13.949, 8.121], [2.969, 5.704, 12.551], [10.191, 1.072, 9.679], [9.511, 12.459, 12.562], [9.338, 3.382, 1.404], [10.128, 9.438, 10.526], [5.452, 2.642, 13.01], [5.413, 7.681, 5.607], [2.647, 6.47, 4.493], [12.372, 3.656, 2.805]], "Te": [[7.704, 0.473, 5.839], [13.284, 0.166, 13.185], [6.705, 6.159, 0.009], [8.917, 3.087, 9.648], [7.434, 2.074, 2.003], [3.012, 5.866, 2.175], [0.496, 3.089, 2.804], [13.416, 1.809, 8.177], [12.446, 4.689, 13.029], [8.507, 5.606, 12.281], [6.026, 8.734, 3.515], [3.259, 1.268, 5.231]]}}, "run_times": ["melt and quench on a learned NEP in LAMMPS, and an anneal on PET-MAD-S 1.6, 6 runs (100 atoms): 1,073 to 1,387 s each on 4 vCPUs (AMD EPYC).", "r²SCAN+rVV10 relaxation in VASP, 6 runs (100 atoms): 364 to 1,328 s each on 16 vCPUs (AMD EPYC).", "r²SCAN response to a field in VASP, 4 runs (100 atoms): 2,244 to 4,289 s each on 16 vCPUs (AMD EPYC, Intel Xeon).", "r²SCAN+rVV10 force constants in VASP, 4 runs (100 atoms): 827 to 1,021 s each on 16 vCPUs (AMD EPYC).", "r²SCAN+rVV10 elastic constants in VASP, 6 runs (100 atoms): 718 to 1,726 s each on 16 vCPUs (AMD EPYC, Intel Xeon).", "HSE06 levels in VASP, 4 runs (100 atoms): 184 to 259 s each on 16 vCPUs (AMD EPYC, Intel Xeon).", "r²SCAN optical spectrum in VASP, 4 runs (100 atoms): 576 to 888 s each on 16 vCPUs (AMD EPYC, Intel Xeon)."]}